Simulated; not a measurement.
{"formula": "BiAuSeS", "space_group": "R3m", "property": "infrared spectrum", "method": {"name": "r²SCAN+rVV10, from the harmonic vibrations at Γ and the Born charges, with the response to a field in r²SCAN", "program": "dft", "known_error": "In our tests of r²SCAN on 200 measured infrared and Raman lines of 41 crystals, half of the frequencies were within 1.6% and nine in ten within 7%, soft ones worst, but no intensity was compared with a measurement."}, "notes": ["By symmetry, the optical modes are 3A1 + 3E, seen in both Raman and infrared spectra.", "Only a few kinds of bond are examined in naming a mode's motion, so it may also stretch others.", "The lines are at their harmonic, transverse frequencies. Stability away from Γ wasn't calculated. Intensities are areas, averaged over directions and for a mole of the formula as it's written. A relative one has the largest as 100. Brackets give the direction of the field that is absorbed. Only the main shares of the kinetic energy are given.", "r²SCAN can greatly overstate the polar distortion of a salt of Pb or Bi, and the frequencies and the static permittivity may then be well off.", "The remaining notes are on the crystal's structure and ground state.", "Without spin–orbit coupling, the gap in r²SCAN+rVV10 of a compound of Pb, Bi or Po can be far wider than the real one, as it is in PbTe and Bi₂Te₃.", "With spin–orbit coupling a gap in r²SCAN+rVV10 is usually too narrow, so it needn't be nearer the real one than the gap without."], "caution": "Some of these results are doubtful; see the notes after them.", "values": {"infrared_active_lines": 6, "strongest_line_cm-1": 192, "its_intensity_km_per_mol": 479, "total_intensity_km_per_mol": 1100, "highest_polar_longitudinal_frequency_cm-1": 383, "lines": [{"frequency_cm-1": 37, "symmetry": "E (⊥ c)", "relative_intensity": 31, "raman_active": true, "kinetic_energy": "Au 57%, Bi 42%"}, {"frequency_cm-1": 125, "symmetry": "A1 (∥ c)", "relative_intensity": 6, "raman_active": true, "kinetic_energy": "Bi 57%, Au 39%"}, {"frequency_cm-1": 126, "symmetry": "E (⊥ c)", "relative_intensity": 66, "raman_active": true, "kinetic_energy": "Se 81%, Bi 15%"}, {"frequency_cm-1": 192, "symmetry": "E (⊥ c)", "relative_intensity": 100, "raman_active": true, "kinetic_energy": "S 93%"}, {"frequency_cm-1": 251, "symmetry": "A1 (∥ c)", "relative_intensity": 8, "raman_active": true, "kinetic_energy": "Se 81%, Au 16%", "motion": "stretches Au–Se"}, {"frequency_cm-1": 378, "symmetry": "A1 (∥ c)", "relative_intensity": 19, "raman_active": true, "kinetic_energy": "S 92%", "motion": "stretches Au–S"}]}, "structure": {"cell": {"a": 4.242, "c": 22.924}, "sites": [["Bi", "3a", 0, 0, 0], ["Au", "3a", 0, 0, 0.4933], ["Se", "3a", 0, 0, 0.5974], ["S", "3a", 0, 0, 0.3946]], "relaxed_in": "r²SCAN+rVV10", "starting_structure": "a calculated one from the Alexandria database"}, "ground_state": {"method": "r²SCAN+rVV10", "program": "dft", "energy_above_hull_meV_per_atom": 126, "magnetic_order": "none"}, "notes_on_the_results": {"notes": ["The Born charges, as means over directions and each element's atoms, are 4.88 for Bi, −0.43 for Au, −2.02 for Se and −2.43 for S. A line's dipole needn't follow from the mean Born charges, since their principal values run from 2.57 to 6.04 for Bi, from −1.06 to 0.82 for Au and from −2.78 to −1.72 for S.", "The stiffness against its softest strain is too small, or too uncertain, to tell whether the structure is mechanically stable.", "Spin–orbit coupling more than halves the gap in r²SCAN+rVV10, so these values, which leave it out, may be far off."]}, "run_times": {"this_property": ["r²SCAN+rVV10 finite-difference Γ-point phonons with their ground state (4 atoms, 196 k-points): 25 s on 16 vCPUs (Intel Xeon).", "r²SCAN DFPT permittivity and Born charges with their ground state (4 atoms, 196 k-points, further k-points of its own for the field's response): 42 s on 4 vCPUs (AMD EPYC).", "Together these used 9.5 vCPU-minutes."]}}